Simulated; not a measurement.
{"film": "amorphous ZrO₂", "guest": "Ti", "charge": "+1", "method": "Plane-wave PAW DFT in our DFT code, at Γ, in fixed periodic cells with one added atom of the guest. Many starts were proposed by a learned potential, and r²SCAN found every structure here, with a cutoff of 330 eV, coarse grids and a held total spin. Energies are single points at those structures, with a free spin and the program's search for lower electronic states, in r²SCAN, r²SCAN+rVV10 and PBEsol at 570 eV, and in HSE06 and DD-PBE0 at 510 eV. (The cutoffs are smooth, and the program's warnings quote their upper ends, 10% higher.) Another method may prefer another site, spin or path than r²SCAN's. DD-PBE0 is PBE0 with 1/ε∞ of exact exchange, here 0.22. A full shell with a wide gap was tested for a magnetic state only in r²SCAN. There is no spin–orbit coupling, and no thermal or zero-point term. A cell's highest filled and lowest empty Kohn–Sham levels are given where they lie at the guest, shifted for its images, which can put them outside the gap.", "cells": "The film is modelled by 6 periodic cells, with no surface, which were chosen from 12 for a low energy and a wide gap. First the learned potential PET-MAD-S 1.6 quenched them from the melt at a median rate of about 70 K/ps, with springs to keep hot anions from pairing. r²SCAN, in an earlier build of our DFT code, then aged each by keeping whichever of over 100 local disturbances lowered it, and r²SCAN+rVV10 relaxed it to zero stress. This record uses 3 of them.", "check_against_measurements": "This film and charge haven't been checked. In the method's main check, which it missed, singly charged ions' barriers in SiO₂ and As₂Se₃ were about a quarter too low. Six looser comparisons were from 56% too low to 31% too high, and four disputed or doubtful measurements were missed by factors of 2 to 9.", "known_errors": "Cells' barriers scatter by a median 21% of their mean. A missed chain leaves a barrier too high, and a missed site too low. Searched twice as hard from another seed, 11 barriers under 2.8 eV moved by a mean of 7% (37% at worst). Higher ones are usually too high: 11 moved by a mean of 12% (39% at worst), mostly downwards. The RPA, at r²SCAN's structures, differed from 113 full shells' barriers by a mean of 4%, and VASP's r²SCAN from 14 barriers by 1%. In cells four times as large, 9 barriers at charge +1 moved by a mean of 1.4%, and 3 other saddles weren't found again. Real films have rarer and deeper traps, and other defects, than a few small cells do.", "film_alone": {"atoms_in_a_cell": {"O": 72, "Zr": 36}, "density_g_per_cm3": 5.51, "r²SCAN_permittivity_at_Γ_as_a_median_of_three_cells": {"static": 21.48, "optical": 4.61}, "gap_at_Γ_eV": {"r²SCAN": 4.1, "r²SCAN+rVV10": 4.09, "PBEsol": 3.59, "HSE06": 5.17, "DD-PBE0": 5.66}}, "definitions": "A cell's barrier is the highest top on the lowest chain of hops found that takes the guest from its lowest site to a site at least 10 Å away, and counts from the lowest site. The search, in r²SCAN, pulled the guest from the low sites in many directions, ran elastic bands between some of them, converged the saddles that mattered, and relaxed to both sides of each. The other methods were run only at the first site and r²SCAN's one or two highest tops, so they can miss their own highest. It's that atom's own barrier, with no field and no other defect. The charge is the whole cell's, and the barrier has no correction for its images. The film's strain energy is that of its atoms as they stand, with the guest taken away, over the untouched film. Its lasting change compares the last site with the first, each emptied and relaxed. Two of the film's atoms count as bonded up to 0.33 Å over their covalent radii's sum, unless both are Si, Ge, B or P and they share two or more N, O or C neighbours. A bond is listed as broken or made only if their distance also changes by over 0.5 Å, and a metal's contacts with metals, Si or Ge aren't listed.", "this_charge's_mean_energy_over_the_stablest_at_mid-gap_eV": {"r²SCAN": 3.36, "HSE06": 3.89}, "mean_barrier_eV": {"r²SCAN": 3.44, "r²SCAN+rVV10": 3.49, "PBEsol": 3.06, "HSE06": 3.31, "DD-PBE0": 3.33}, "methods_spread_percent_of_r²SCAN's": 13, "methods_agree_on_the_cells'_order": true, "rates": {"about": "log₁₀ of the rate a second of such a move, from each method's mean barrier, with an assumed prefactor of 10¹³ a second, no field, and the film and the charge unchanged. An error of 0.2 eV is 1.5 powers of ten at 400 °C.", "100 °C": {"r²SCAN": -33.5, "r²SCAN+rVV10": -34.1, "PBEsol": -28.3, "HSE06": -31.7, "DD-PBE0": -32.0, "r²SCAN's_slowest_and_fastest_cells": [-41.1, -25.5]}, "400 °C": {"r²SCAN": -12.8, "r²SCAN+rVV10": -13.1, "PBEsol": -9.9, "HSE06": -11.8, "DD-PBE0": -11.9, "r²SCAN's_slowest_and_fastest_cells": [-17.0, -8.3]}}, "by_cell": {"cell 1": {"search": "10 paths that a learned potential proposed, 198 pulls and 15 bands met 177 sites and 44 converged saddles, in 10,653 force calls, of which the last 4,814 gained little or nothing.", "barrier_eV": {"r²SCAN": 2.85, "r²SCAN+rVV10": 2.91, "PBEsol": 2.37, "HSE06": 2.57, "DD-PBE0": 2.61}, "r²SCAN": {"lowest_site": {"film's_bonds_changed": {"broken": {"Zr–O": 4}, "made": {"Zr–O": 4}}, "neighbours_Å": "O 2.02, O 2.11, O 2.17, O 2.19, O 2.21, O 2.25, O 2.63, Zr 2.76", "guest's_Bader_charge_e": 1.68, "cell's_moment_μB": 1.0, "guest's_Hirshfeld_moment_μB": 0.95, "highest_filled_level": {"over_the_film's_valence_edge_eV": 3.21, "share_on_the_guest": 0.18}, "film's_strain_energy_eV": 2.59, "atoms_within_3.6_Å_of_the_guest_xyz": "O -0.16 -0.76 -1.86; O 1.09 -0.15 1.80; O -1.21 1.30 1.25; O 1.77 0.91 -0.92; O -0.85 1.61 -1.25; O -1.68 -1.17 0.93; O 1.58 -2.01 -0.61; Zr -2.74 0.31 -0.14; Zr -0.95 -0.21 2.75; Zr 2.14 -0.66 -2.27; Zr 2.90 1.00 0.87; O 1.68 2.74 0.77; Zr -1.18 0.68 -3.13; Zr -0.03 2.91 1.85; Zr 1.07 3.03 -1.30; Zr -0.16 -2.82 -2.14"}, "highest_top": {"distance_from_the_lowest_site_Å": 3.8, "film's_bonds_changed_since_then": {"broken": {"Zr–O": 7}, "made": {"Zr–O": 6}}, "neighbours_Å": "O 1.94, O 1.96, O 2.00, O 2.20, O 2.23, Zr 2.54, O 2.58", "guest's_Bader_charge_e": 1.61, "cell's_moment_μB": 1.0, "guest's_Hirshfeld_moment_μB": 0.64, "highest_filled_level": {"over_the_film's_valence_edge_eV": 3.24, "share_on_the_guest": 0.33}, "film's_strain_energy_eV": 3.6, "atoms_within_3.6_Å_of_the_guest_xyz": "O 1.54 -0.11 -1.17; O -1.31 -1.37 -0.49; O -1.19 0.00 1.60; O 1.07 -1.37 1.36; O -1.24 1.00 -1.57; Zr -2.27 1.11 0.24; O -0.44 2.41 0.80; Zr -0.86 -2.25 1.30; Zr 0.55 0.92 -2.59; Zr 2.94 0.15 0.25; O 2.26 0.69 2.17; O 2.74 2.19 -0.41; O 0.75 2.88 -1.96"}, "hops": [{"top_eV": 1.08, "top_is": "the highest point of a pull or a band, as no saddle converged", "neighbours_at_the_top_Å": "O 1.94, O 2.00, O 2.07, O 2.09, O 2.58", "next_site_eV": 0.47, "neighbours_there_Å": "O 2.03, O 2.08, O 2.12, O 2.12, O 2.15, O 2.43", "guest_moves_Å": 1.7, "film's_largest_move_Å": 0.8}, {"top_eV": 0.94, "neighbours_at_the_top_Å": "O 2.08, O 2.12, O 2.15, O 2.20, O 2.39, O 2.42, O 2.70", "next_site_eV": 0.32, "neighbours_there_Å": "O 1.93, O 1.98, O 2.04, O 2.15, O 2.16", "guest_moves_Å": 1.1, "film's_largest_move_Å": 1.5, "lesser_sites_passed": 2}, {"top_eV": 2.85, "neighbours_at_the_top_Å": "O 1.94, O 1.96, O 2.00, O 2.20, O 2.23, Zr 2.54, O 2.58", "next_site_eV": 0.08, "neighbours_there_Å": "O 2.00, O 2.15, O 2.17, O 2.17, O 2.38, O 2.43, O 2.46", "guest_moves_Å": 3.9, "film's_largest_move_Å": 1.5, "lesser_sites_passed": 6}, {"top_eV": 2.23, "neighbours_at_the_top_Å": "O 2.08, O 2.12, O 2.17, O 2.50, O 2.61, O 2.68, Zr 2.71", "next_site_eV": 1.07, "neighbours_there_Å": "O 1.97, O 2.02, O 2.03, O 2.08, O 2.17, Zr 2.65", "guest_moves_Å": 4.9, "film's_largest_move_Å": 0.8, "lesser_sites_passed": 2}, {"top_eV": 2.14, "neighbours_at_the_top_Å": "O 1.97, O 1.99, O 2.03, O 2.31, O 2.50, O 2.72", "next_site_eV": 1.26, "neighbours_there_Å": "O 1.93, O 1.95, O 1.96, O 2.13, O 2.23", "guest_moves_Å": 2.2, "film's_largest_move_Å": 0.9, "lesser_sites_passed": 4}, {"top_eV": 2.46, "neighbours_at_the_top_Å": "O 1.86, O 1.88, O 1.99, O 2.00, O 2.61, O 2.69", "next_site_eV": 2.33, "neighbours_there_Å": "O 1.86, O 1.88, O 2.03, O 2.10, O 2.15, Zr 2.60", "guest_moves_Å": 1.2, "film's_largest_move_Å": 1.0, "lesser_sites_passed": 2}], "film's_bonds_changed_at_the_end": {"broken": {"Zr–O": 7}, "made": {"Zr–O": 6}}, "lasting_change_in_the_film_eV": -0.45}}, "cell 2": {"search": "8 paths that a learned potential proposed, 285 pulls and 26 bands met 164 sites and 33 converged saddles, in 15,165 force calls, of which the last 4,932 gained little or nothing.", "barrier_eV": {"r²SCAN": 4.0, "r²SCAN+rVV10": 4.06, "PBEsol": 3.68, "HSE06": 4.08, "DD-PBE0": 4.07}, "r²SCAN": {"lowest_site": {"film's_bonds_changed": {"broken": {"Zr–O": 3}, "made": {"Zr–O": 4}}, "neighbours_Å": "O 1.93, O 1.97, O 2.03, O 2.12, O 2.15, O 2.16", "guest's_Bader_charge_e": 1.99, "cell's_moment_μB": 1.0, "guest's_Hirshfeld_moment_μB": 0.74, "lowest_empty_level": {"over_the_film's_valence_edge_eV": 3.97, "share_on_the_guest": 0.43}, "film's_strain_energy_eV": 5.58, "atoms_within_3.6_Å_of_the_guest_xyz": "O -1.28 1.45 0.10; O -1.37 -1.00 0.99; O 0.84 -0.21 1.84; O 1.95 0.81 -0.21; O -0.03 0.43 -2.11; O 1.01 -1.73 -0.80; O 0.23 2.84 -1.25; Zr -0.25 -1.65 -2.66; Zr -2.54 0.80 1.74; Zr 1.84 1.65 -2.11; Zr 3.06 -1.06 -0.61; Zr 2.36 1.22 1.96; Zr -0.21 -1.43 3.07; Zr -1.53 2.09 -2.24; O 0.29 -3.02 1.76; Zr -0.57 3.46 0.58"}, "highest_top": {"distance_from_the_lowest_site_Å": 4.0, "film's_bonds_changed_since_then": {"broken": {"Zr–O": 4}, "made": {"Zr–O": 4}}, "neighbours_Å": "O 1.93, O 1.97, O 1.97, O 2.09, O 2.36, Zr 2.68", "guest's_Bader_charge_e": 1.61, "cell's_moment_μB": 1.0, "guest's_Hirshfeld_moment_μB": 0.53, "highest_filled_level": {"over_the_film's_valence_edge_eV": 3.26, "share_on_the_guest": 0.34}, "film's_strain_energy_eV": 4.24, "atoms_within_3.6_Å_of_the_guest_xyz": "O 1.79 -0.10 0.73; O 0.25 1.83 -0.68; O -0.43 -1.56 1.13; O -1.60 0.87 1.03; O -1.02 -1.02 -1.86; Zr 0.42 0.41 -2.62; Zr -0.22 2.29 1.43; Zr -1.25 -2.62 -0.62; Zr 1.81 -2.13 1.03; O 0.80 -2.78 -0.79; Zr -2.26 -0.83 1.92; O -3.06 -1.73 0.25"}, "hops": [{"top_eV": 2.51, "neighbours_at_the_top_Å": "O 1.91, O 1.97, O 1.99, O 2.33, O 2.42", "next_site_eV": 0.62, "neighbours_there_Å": "O 2.00, O 2.09, O 2.11, O 2.18, O 2.28, O 2.30", "guest_moves_Å": 2.8, "film's_largest_move_Å": 2.9, "lesser_sites_passed": 3}, {"top_eV": 4.0, "top_is": "a site with next to no barrier beside it", "neighbours_at_the_top_Å": "O 1.93, O 1.97, O 1.97, O 2.09, O 2.36, Zr 2.68", "next_site_eV": 0.79, "neighbours_there_Å": "O 1.99, O 2.14, O 2.15, O 2.18, O 2.38", "guest_moves_Å": 3.4, "film's_largest_move_Å": 3.1, "lesser_sites_passed": 5}, {"top_eV": 2.76, "top_is": "the highest point of a pull or a band, as no saddle converged", "neighbours_at_the_top_Å": "O 2.06, O 2.13, O 2.14, O 2.17, O 2.20, O 2.26, Zr 2.60", "next_site_eV": 2.37, "neighbours_there_Å": "O 2.18, O 2.18, O 2.21, O 2.22, O 2.24, O 2.25, O 2.51, Zr 2.60, Zr 2.70", "guest_moves_Å": 2.1, "film's_largest_move_Å": 0.4}, {"top_eV": 3.77, "neighbours_at_the_top_Å": "O 2.01, O 2.01, O 2.02, O 2.05, Zr 2.63", "next_site_eV": 2.92, "neighbours_there_Å": "O 1.98, O 2.08, O 2.11, O 2.13, O 2.17, O 2.20", "guest_moves_Å": 2.5, "film's_largest_move_Å": 0.7, "lesser_sites_passed": 2}, {"top_eV": 3.55, "neighbours_at_the_top_Å": "O 1.99, O 2.00, O 2.02, O 2.11, O 2.16", "next_site_eV": 2.93, "neighbours_there_Å": "O 2.00, O 2.05, O 2.12, O 2.13, O 2.18, O 2.20, Zr 2.62, Zr 2.64", "guest_moves_Å": 1.7, "film's_largest_move_Å": 0.7}], "film's_bonds_changed_at_the_end": {"broken": {"Zr–O": 2}, "made": {"Zr–O": 4}}, "lasting_change_in_the_film_eV": 0.0}}, "cell 3": {"search": "15 paths that a learned potential proposed, 442 pulls and 15 bands met 222 sites and 56 converged saddles, in 18,533 force calls, of which the last 4,955 gained little or nothing.", "barrier_eV": {"r²SCAN": 3.47, "r²SCAN+rVV10": 3.51, "PBEsol": 3.13, "HSE06": 3.27, "DD-PBE0": 3.31}, "r²SCAN": {"lowest_site": {"film's_bonds_changed": {"broken": {"Zr–O": 12}, "made": {"Zr–O": 11}}, "neighbours_Å": "O 2.02, O 2.07, O 2.10, O 2.15, O 2.29, O 2.59", "guest's_Bader_charge_e": 1.67, "cell's_moment_μB": 1.0, "guest's_Hirshfeld_moment_μB": 0.97, "film's_strain_energy_eV": 2.52, "atoms_within_3.6_Å_of_the_guest_xyz": "O 1.70 -0.89 -0.64; O 1.06 0.21 1.76; O -0.80 -1.56 1.15; O -0.09 0.28 -2.13; O -1.50 1.03 1.40; O 0.47 2.49 -0.53; Zr -1.27 2.03 -1.66; Zr 0.67 -1.81 -2.21; Zr 0.76 -1.73 2.70; O -2.97 0.79 -1.26; Zr -2.51 -0.62 2.16; Zr -0.09 1.47 3.08; Zr -1.34 -3.19 -0.04"}, "highest_top": {"distance_from_the_lowest_site_Å": 2.4, "film's_bonds_changed_since_then": {"broken": {"Zr–O": 2}, "made": {"Zr–O": 3}}, "neighbours_Å": "O 1.92, O 1.93, O 2.00, O 2.08", "guest's_Bader_charge_e": 1.6, "cell's_moment_μB": 3.0, "guest's_Hirshfeld_moment_μB": 1.32, "highest_filled_level": {"over_the_film's_valence_edge_eV": 2.99, "share_on_the_guest": 0.33}, "film's_strain_energy_eV": 3.54, "atoms_within_3.6_Å_of_the_guest_xyz": "O -1.38 0.46 1.26; O 0.33 -1.20 -1.47; O 1.41 1.24 -0.70; O 1.57 -0.52 1.26; Zr 0.48 0.69 2.61; Zr 0.74 0.67 -2.56; Zr -2.69 -1.00 0.07; O -2.55 0.41 -1.44; Zr 3.06 0.19 -0.16; O 0.89 2.57 1.80; O -1.82 -2.81 -0.34; O 2.57 -0.41 -2.25; O 0.15 -2.97 1.98"}, "hops": [{"top_eV": 1.42, "top_is": "a site with next to no barrier beside it", "neighbours_at_the_top_Å": "O 2.03, O 2.04, O 2.16, O 2.35, O 2.42, Zr 2.70, O 2.78", "next_site_eV": 0.19, "neighbours_there_Å": "O 2.02, O 2.05, O 2.10, O 2.13, O 2.23, O 2.48", "guest_moves_Å": 0.1, "film's_largest_move_Å": 0.2, "lesser_sites_passed": 1}, {"top_eV": 3.47, "neighbours_at_the_top_Å": "O 1.92, O 1.93, O 2.00, O 2.08", "next_site_eV": 2.01, "neighbours_there_Å": "O 1.97, O 2.06, O 2.10, O 2.15, O 2.16, O 2.37, Zr 2.64", "guest_moves_Å": 4.0, "film's_largest_move_Å": 1.1, "lesser_sites_passed": 1}, {"top_eV": 3.35, "neighbours_at_the_top_Å": "O 1.95, O 1.97, O 2.09, O 2.28, O 2.45, Zr 2.53, Zr 2.76", "next_site_eV": 0.93, "neighbours_there_Å": "O 2.09, O 2.09, O 2.09, O 2.22, O 2.22, O 2.50", "guest_moves_Å": 3.7, "film's_largest_move_Å": 1.1, "lesser_sites_passed": 3}, {"top_eV": 2.94, "neighbours_at_the_top_Å": "O 1.99, O 2.00, O 2.01, O 2.06, O 2.62, Zr 2.68, O 2.70", "next_site_eV": 1.19, "neighbours_there_Å": "O 2.00, O 2.04, O 2.06, O 2.09, O 2.10, O 2.13", "guest_moves_Å": 4.4, "film's_largest_move_Å": 1.4, "lesser_sites_passed": 3}, {"top_eV": 3.0, "top_is": "the highest point of a pull or a band, as no saddle converged", "neighbours_at_the_top_Å": "O 1.95, O 1.97, O 2.08, O 2.09, O 2.19, O 2.25, Zr 2.69", "next_site_eV": 1.45, "neighbours_there_Å": "O 1.97, O 2.06, O 2.12, O 2.13, O 2.22, O 2.31, Zr 2.81", "guest_moves_Å": 1.0, "film's_largest_move_Å": 1.5, "lesser_sites_passed": 1}, {"top_eV": 1.94, "top_is": "a site with next to no barrier beside it", "neighbours_at_the_top_Å": "O 1.87, O 1.98, O 2.06, O 2.11, O 2.16", "next_site_eV": 1.94, "neighbours_there_Å": "O 1.87, O 1.98, O 2.06, O 2.11, O 2.16", "guest_moves_Å": 0.8, "film's_largest_move_Å": 0.8}], "film's_bonds_changed_at_the_end": {"broken": {"Zr–O": 4}, "made": {"Zr–O": 6}}, "lasting_change_in_the_film_eV": 0.0}}}, "doubts": ["Some of these results are doubtful; see the notes after them."], "notes_on_the_results": {"doubts": ["At the lowest site in cell 2, in r²SCAN, r²SCAN+rVV10, PBEsol, HSE06 and DD-PBE0, an electron lies in the film, away from the guest.", "In cell 2 the guest leaves the film damaged, so a lower way probably exists, which may be a collective one.", "At the lowest site in cell 3, in HSE06 and DD-PBE0, an electron lies in the film, away from the guest.", "At the highest top in cell 3, in r²SCAN, r²SCAN+rVV10, PBEsol, HSE06 and DD-PBE0, much of the spin lies in the film, away from the guest.", "At the highest top in cell 3, the state in r²SCAN, r²SCAN+rVV10, PBEsol, HSE06 and DD-PBE0 has a moment of about 3 μB, but the structure was found with 1."]}, "run_times": ["further relaxations at one charge, in r²SCAN at the searches' cutoff, in our DFT code, 3 runs (109 atoms): 153 to 180 s each on one H100.", "a stretch of the search for hops, in r²SCAN at the searches' cutoff, in our DFT code, 7 runs (109 atoms): 898 to 3,378 s each on one H100.", "searches for saddles and their ends with a learned potential, and not DFT, 6 runs (109 atoms): 440 to 661 s each on one shared H100.", "saddles from proposed paths, in r²SCAN at the searches' cutoff, in our DFT code, 3 runs (109 atoms): 311 to 622 s each on one H100.", "bands that could complete a lower chain, in r²SCAN at the searches' cutoff, in our DFT code, 4 runs (109 atoms): 27 to 218 s each on one H100.", "single points in r²SCAN, with the search for lower states, in our DFT code, 12 runs (108 to 109 atoms): 70 to 1,283 s each on 8 vCPUs (AMD EPYC 9755).", "single points in r²SCAN, then r²SCAN+rVV10, then PBEsol, with the search for lower states, in our DFT code, 7 runs (109 atoms): 389 to 873 s each on 8 vCPUs (AMD EPYC 9755).", "single points in HSE06, then DD-PBE0, with the search for lower states, in our DFT code, 7 runs (109 atoms): 35 to 69 s each on one H100.", "relaxations of the film with the guest taken out, in r²SCAN at the searches' cutoff, in our DFT code, 3 runs (108 atoms): 243 to 409 s each on 4 vCPUs (AMD EPYC 9755)."]}